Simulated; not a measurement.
{"formula": "GaAl2VO6", "space_group": "R3", "property": "magnetic ordering temperature, exchange couplings and magnons", "method": {"name": "r²SCAN+U (U = 1 eV on V) fit to collinear orders' energies, with a classical Monte Carlo", "program": "The DFT code and UppASD 6.0.2", "known_error": "On oxides and fluorides with a U it was mostly too low, and came within a quarter of the measured ordering temperature for 7 of 9 in our first test but only 1 of 11 in a second, where it gave 0.1 to 2 times the measured one, and it was far too high for a ferromagnetic iodide."}, "notes": ["These values belong to the calculated collinear order, which may well not be the real one, and another order would have others.", "The couplings are from the energies of collinear orders, with the relaxed crystal held. 20 runs were made, in cells of up to 40 atoms. The k-meshes have 24 to 60 points.", "The model leaves out anisotropy, which can hold a collinear order against a small gain.", "The Curie–Weiss temperature is much rougher than an ordering temperature, and can have the wrong sign where couplings compete.", "A coupling's neighbours are the number of such pairs that an atom of its first site has, on average.", "With the same couplings, quantum spins S would have mean-field and Curie–Weiss temperatures (S + 1)/S times as large as these classical ones.", "With a U the couplings and magnons may still be too strong. Classical spins order too low, which can hide that in the temperature.", "The remaining notes are on the crystal's structure and ground state.", "In our tests on oxides, the gap in r²SCAN with a U missed measured ones by 0.5 eV on average, and was about as often too wide as too narrow.", "r²SCAN+U can choose the wrong magnetic order, or give one to a crystal that really has none."], "caution": "Some of these results are doubtful; see the notes after them.", "structure": {"cell": {"a": 4.907, "c": 13.226}, "sites": [["Ga", "3a", 0, 0, 0], ["Al", "3a", 0, 0, 0.2067], ["Al", "3a", 0, 0, 0.71], ["V", "3a", 0, 0, 0.5021], ["O", "9b", 0.0366, 0.6849, 0.2761], ["O", "9b", 0.0447, 0.353, 0.7755]], "relaxed_in": "r²SCAN+U (U = 1 eV on V)", "starting_structure": "a calculated one from the Alexandria database"}, "values": {"neel_temperature_K": null, "mean_field_temperature_K": null, "curie_weiss_temperature_K": -16, "model_keeps_the_order": false, "magnon_bandwidth_meV": null, "mean_spins_with_what_they_induce_μB": {"V": 2.0}, "chief_couplings": [{"pair": "V–V", "distance_Å": 4.91, "neighbours": 6, "spins": "67% opposed", "J_meV": -0.51}, {"pair": "V–V", "distance_Å": 5.24, "neighbours": 6, "spins": "67% opposed", "J_meV": -0.17}, {"pair": "V–V", "distance_Å": 7.18, "neighbours": 6, "spins": "parallel", "J_meV": 0.01}, {"pair": "V–V", "distance_Å": 8.5, "neighbours": 6, "spins": "67% opposed", "J_meV": -0.02}]}, "ground_state": {"method": "r²SCAN+U", "program": "dft", "energy_above_hull_meV_per_atom": 38, "magnetic_order": "antiferromagnetic"}, "notes_on_the_results": {"notes": ["They are fitted to E = −Σ J e·e over pairs of unit vectors, so a positive J favours parallel spins. There are 7 couplings, out to 9.3 Å, which take in those of longer bonds. Of the couplings, 3 are too small to tell from none, and taken as none. The fit misses the energies by 0.00 meV per spin, where those energies span 2.8 meV per spin.", "All of one atom's couplings add up to: V +1.48 meV. In such a sum each counts as positive where it favours this order. In the model, parallel spins lie 2.8 meV per spin above this order, with the structure held.", "Cooled in UppASD, the model ends in a spiral or canted state, 0.03 meV per spin below this order. That gain is 3.4% of the cooled state's energy. In that state the V–V pairs at 4.91 Å that are parallel in this order have a mean cosine of −0.81, and the V–V pairs at 4.91 Å that are opposed in this order have a mean cosine of −0.26.", "In a classical Monte Carlo (UppASD) the cooled state orders at 1.9 K, against 5.9 K in mean field. Since that state isn't the collinear order that was calculated, neither of its temperatures is given as a value."]}, "run_times": {"this_property": ["r²SCAN+U single point, 18 runs (spin-polarised): from 9 s (40 atoms, 25 k-points) to 47 s (40 atoms, 36 k-points) on 16 vCPUs (AMD EPYC), summing to 7.3 min.", "r²SCAN+U single point, 2 runs (20 atoms, 50 k-points, spin-polarised): 15 to 19 s each on 4 vCPUs (AMD EPYC).", "UppASD, classical Heisenberg Monte Carlo temperature scan with the model's ground state (2 spins and 24 couplings per cell, supercells of some thousands of spins): 66 s on 16 vCPUs (AMD EPYC).", "Together these used 2.3 vCPU-hours."]}}